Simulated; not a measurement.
{"material": "amorphous Si₁₅As₆Se₇₉", "family": "selector and phase-change alloys", "design": {"base": "Se", "second": "Si", "second_percent": 15, "third": "As", "third_percent": 6, "fourth": null, "fourth_percent": 0}, "nominal_atomic_percent": {"As": 6.0, "Se": 79.0, "Si": 15.0}, "method": "One cell of this glass, which learned potentials quenched from the melt and DFT then relaxed. One cell's values scatter about the glass's. The melts were cooled under a load, which was chosen to bring six trial glasses near their measured densities. So fast a quench leaves more disorder than a real glass has, and the composition may really crystallise or unmix. VASP then calculated the cells in r²SCAN+rVV10 at one k-point, without spin. A learned potential proposes how the ions follow a strain or a field, and directions in which it slides are pinned. That can leave one cell's modulus a fifth too high. The moduli are Voigt's averages, an upper bound. Neighbours are counted within 0.4 Å of the sum of their covalent radii but not across four-membered rings, and their means are over the atoms. The mean bond length averages each kind of bond's median. The formation energy is from the elements' crystals and molecules, with no correction. The electrons' responses are plain r²SCAN's. The spectrum is of independent electrons on a finer mesh, with the empty bands raised by HSE06's shift. Tauc's line is fitted where α is 100,000 to 400,000 per cm. The index is at 1550 nm, from that spectrum alone. The index leaves out the defects' absorption, below the Tauc gap or under 0.25 eV in r²SCAN. A nearly gapless cell's index can be a fifth from the others'.", "check_against_measurements": {"summary": "Against measurements on chalcogenide films and glasses, this method's mean error, and its root-mean-square error in a change, were: density 3% low and 4% (32 cases, and 1 with no value); Young's modulus 14% low and 20% (32 cases); index 7% high and 11% (18 cases); dielectric constant κ 4% high and 24% (8 cases, and 2 with no value); Tauc gap 22% low and 29% (27 cases). Over amorphous materials of all sorts, they were 1% high and 2% for 50 bond lengths, and 1% high and 13% for 53 coordination numbers. Between like materials the Tauc gap did no better than predicting no change. There were too few cases to judge dielectric constant κ. No formation energy or thermal conductivity was compared.", "properties": {"density": {"bar": "met", "least_change_taken_as_resolved": "10%"}, "Young's modulus": {"bar": "missed, with an error in a change of 20%, against a bar of 13% and 44% for predicting no change", "least_change_taken_as_resolved": "22%"}, "refractive index": {"bar": "missed, with an error in a change of 11%, against a bar of 3.5% and 22% for predicting no change", "least_change_taken_as_resolved": "13%"}, "mean bond length": {"bar": "missed, with an error in a change of 2.7% among films, against a bar of 2% and 22% for predicting no change", "least_change_taken_as_resolved": "4%"}, "mean coordination number": {"bar": "missed, with an error in a change of 13% (15% among films), against a bar of 10% and 69% for predicting no change", "least_change_taken_as_resolved": "17%"}}, "failed": {"Tauc gap, between like materials": "an error in a change of 29%, against a bar of 9% and 24% for predicting no change"}}, "atoms_in_the_cell": {"As": 6, "Se": 79, "Si": 15}, "density_g_per_cm3": 3.709, "youngs_modulus_gpa": 9.388, "mean_coordination": 2.36, "mean_bond_length_angstrom": 2.337, "formation_energy_ev_per_atom": -0.136, "bulk_modulus_gpa": 7.836, "shear_modulus_gpa": 3.61, "failures": [], "structure_from_the_learned_potential": {"cubic_cell_side_angstrom": 14.642, "positions_angstrom": {"As": [[13.643, 5.914, 14.362], [2.966, 13.84, 1.55], [7.615, 6.967, 11.574], [11.946, 11.778, 0.118], [11.141, 7.406, 9.646], [8.888, 2.114, 1.668]], "Se": [[10.351, 14.511, 10.9], [4.199, 8.981, 8.975], [0.233, 8.039, 3.27], [9.029, 14.362, 1.69], [7.83, 5.188, 3.157], [5.613, 8.115, 12.223], [7.118, 4.82, 12.614], [6.072, 12.212, 9.34], [5.464, 8.292, 3.357], [11.266, 6.052, 13.806], [11.931, 10.622, 10.583], [0.171, 0.994, 3.947], [1.583, 0.539, 7.528], [9.448, 14.317, 7.444], [0.992, 14.243, 0.172], [12.548, 8.152, 3.323], [10.247, 11.063, 1.674], [6.543, 6.218, 9.538], [13.719, 11.418, 1.729], [2.741, 3.746, 10.255], [9.732, 9.486, 13.188], [13.839, 12.88, 6.502], [3.382, 7.163, 3.488], [7.772, 0.272, 6.032], [8.528, 10.945, 6.297], [11.346, 11.315, 8.327], [6.597, 9.592, 6.424], [8.161, 8.274, 1.206], [3.036, 12.982, 11.845], [9.911, 7.697, 7.543], [0.338, 11.056, 12.765], [6.665, 2.285, 0.826], [2.451, 3.925, 13.99], [13.531, 3.478, 14.509], [10.011, 6.188, 3.048], [4.462, 4.871, 7.466], [11.63, 13.495, 4.144], [10.068, 2.37, 14.19], [6.18, 5.558, 5.884], [5.354, 0.931, 3.253], [0.347, 4.471, 7.967], [8.851, 0.873, 9.477], [6.446, 9.886, 0.637], [0.594, 6.843, 5.301], [1.38, 11.367, 8.945], [6.307, 0.214, 14.358], [6.558, 10.146, 12.98], [12.08, 9.646, 13.484], [3.999, 0.473, 14.391], [5.451, 0.952, 10.523], [5.331, 5.608, 0.679], [4.853, 3.148, 3.825], [12.077, 9.915, 4.83], [8.381, 2.451, 5.177], [4.067, 14.615, 5.051], [14.19, 13.945, 10.385], [11.347, 14.593, 2.087], [3.18, 11.54, 0.738], [4.815, 14.202, 8.726], [8.645, 3.706, 11.273], [3.811, 7.811, 6.966], [3.535, 11.627, 6.496], [3.47, 5.849, 11.196], [2.369, 7.681, 14.399], [13.361, 7.845, 8.712], [3.429, 1.798, 11.388], [12.141, 5.186, 6.062], [9.26, 12.874, 12.253], [14.523, 6.186, 12.128], [1.895, 4.527, 1.572], [5.352, 2.618, 7.521], [8.277, 9.92, 9.909], [11.433, 4.407, 2.553], [11.603, 5.025, 9.704], [0.716, 3.186, 4.69], [12.639, 1.654, 6.782], [4.974, 12.431, 4.808], [1.431, 8.314, 6.853], [8.18, 4.676, 9.043]], "Si": [[6.307, 3.306, 5.584], [5.176, 10.741, 7.845], [1.046, 12.32, 10.987], [13.08, 5.684, 8.121], [1.9, 12.427, 13.744], [0.445, 13.37, 8.357], [1.984, 5.931, 12.936], [11.386, 4.07, 0.25], [6.637, 6.827, 2.064], [13.726, 3.576, 6.281], [14.417, 0.394, 6.114], [3.273, 6.324, 1.366], [9.601, 9.903, 8.007], [9.799, 10.836, 11.353], [11.937, 11.437, 3.145]]}}, "structure_relaxed_by_dft": {"cubic_cell_side_angstrom": 14.71, "positions_angstrom": {"As": [[13.872, 5.899, 14.621], [3.175, 13.74, 1.475], [7.736, 6.989, 11.706], [12.107, 11.859, 14.614], [10.974, 7.438, 9.552], [8.786, 2.146, 1.775]], "Se": [[10.426, 14.422, 11.289], [4.37, 9.105, 8.896], [0.209, 8.171, 3.409], [9.005, 14.463, 1.579], [7.789, 5.32, 3.389], [5.622, 8.088, 12.195], [7.279, 4.953, 12.941], [6.174, 12.378, 9.236], [5.399, 8.447, 3.45], [11.473, 6.137, 14.192], [12.017, 10.664, 10.595], [0.483, 1.114, 3.903], [1.59, 0.482, 7.506], [9.655, 14.615, 7.55], [1.171, 14.188, 0.139], [12.596, 8.183, 3.237], [10.276, 11.276, 1.366], [7.59, 6.212, 9.426], [13.735, 11.551, 1.693], [2.694, 3.654, 10.329], [9.933, 9.238, 13.164], [14.002, 12.87, 6.316], [3.317, 7.342, 3.402], [7.695, 0.341, 6.441], [8.586, 11.328, 6.343], [11.432, 11.598, 8.454], [6.806, 9.787, 6.409], [8.224, 8.408, 1.374], [3.094, 12.954, 11.768], [10.12, 8.067, 7.328], [0.384, 11.073, 12.74], [6.634, 2.344, 0.674], [2.658, 3.9, 14.076], [13.628, 3.485, 0.273], [10.0, 6.26, 3.293], [4.03, 5.186, 7.411], [11.52, 13.528, 4.105], [10.118, 2.551, 14.472], [5.913, 5.643, 5.95], [5.565, 1.032, 3.066], [0.072, 4.203, 8.299], [9.067, 0.746, 9.755], [6.485, 9.898, 0.606], [0.567, 6.937, 5.437], [1.452, 11.352, 8.861], [6.455, 0.26, 14.268], [6.618, 10.057, 12.994], [12.238, 9.649, 13.482], [4.121, 0.3, 14.339], [5.544, 0.975, 10.442], [5.448, 5.808, 0.739], [4.881, 3.195, 3.673], [11.847, 9.943, 4.622], [8.106, 2.559, 5.595], [4.652, 0.209, 5.188], [14.267, 13.867, 10.273], [11.293, 0.067, 2.13], [3.295, 11.444, 0.601], [4.733, 14.264, 8.709], [8.352, 3.465, 11.487], [3.763, 8.029, 6.903], [3.655, 11.773, 6.356], [3.473, 5.765, 11.118], [2.437, 7.673, 14.297], [13.337, 7.633, 8.95], [3.6, 1.812, 11.473], [12.319, 5.149, 6.021], [9.269, 12.692, 12.451], [14.604, 5.937, 12.307], [2.019, 4.589, 1.545], [4.657, 2.771, 7.418], [8.353, 10.006, 9.868], [11.338, 4.398, 2.867], [11.087, 5.026, 9.44], [0.994, 3.189, 4.949], [12.729, 1.546, 6.513], [5.151, 12.622, 4.752], [1.344, 8.413, 6.997], [6.927, 3.951, 9.686]], "Si": [[5.978, 3.371, 5.689], [5.274, 10.892, 7.747], [1.093, 12.296, 10.913], [12.931, 5.528, 8.217], [2.011, 12.383, 13.694], [0.47, 13.327, 8.233], [2.076, 5.833, 12.947], [11.488, 4.147, 0.568], [6.673, 6.981, 2.243], [13.855, 3.498, 6.328], [14.597, 0.341, 5.975], [3.342, 6.436, 1.3], [9.697, 10.201, 7.986], [9.884, 10.73, 11.423], [11.865, 11.53, 2.982]]}}, "run_times": ["melt and quench on a learned NEP in LAMMPS, and an anneal on PET-MAD-S 1.6, 6 runs (100 atoms): 719 to 793 s each on 4 vCPUs (Intel Xeon).", "r²SCAN+rVV10 relaxation in VASP, 6 runs (100 atoms): 263 to 2,231 s each on 16 vCPUs (AMD EPYC, Intel Xeon).", "r²SCAN response to a field in VASP, 4 runs (100 atoms): 1,042 to 1,936 s each on 16 vCPUs (AMD EPYC, Intel Xeon).", "r²SCAN+rVV10 force constants in VASP, 4 runs (100 atoms): 418 to 808 s each on 16 vCPUs (AMD EPYC, Intel Xeon).", "r²SCAN+rVV10 elastic constants in VASP, with no result: 861 s on 16 vCPUs (AMD EPYC).", "HSE06 levels in VASP, 4 runs (100 atoms): 136 to 223 s each on 16 vCPUs (AMD EPYC, Intel Xeon).", "r²SCAN optical spectrum in VASP, 4 runs (100 atoms): 430 to 713 s each on 16 vCPUs (AMD EPYC, Intel Xeon).", "r²SCAN+rVV10 elastic constants in VASP, 5 runs (100 atoms): 659 to 1,114 s each on 16 vCPUs (AMD EPYC, Intel Xeon)."]}